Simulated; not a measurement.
{"step": "Ta(CH3)2Cl* → Ta(CH3)2* + Cl*", "face": "ε-TaN(10-11)", "about": "Part of a network of reactions for the thermal atomic layer deposition of TaN on itself. The slab was cut from the crystal at rev-vdW-DF2's lattice (a = 5.210, c = 2.913 Å), and is 9.2 Å thick, with its lowest 58% of atoms held and N outermost. In rev-vdW-DF2 it had the lowest surface energy of 12 endings with the film's own formula, of 4 low-index faces that aren't polar, each in its smallest cell. In rev-vdW-DF2's tests of this slab with Cl, CO and an adatom, a finer k-mesh than the energies' moved an energy of adsorption by up to 0.02 eV (0.7%), a wider cell (where the site was the same) by 0.006 eV (0.3%), and more held layers by 0.03 eV (1.1%), where the percentages are of those energies' mean size. Vibrations are taken on a rigid slab, so by the reduced mass the stretch of a bond to one of its N, other than H's, can be a quarter or more too low. The film is taken to be this form of the crystal, though it may grow in another, or be amorphous.", "method": "Plane-wave PAW DFT in our DFT code. rev-vdW-DF2 made the structures and vibrations, from starts that learned potentials proposed, and r²SCAN+rVV10, optB88-vdW and RPBE are single points on those structures. optB88-vdW is close kin to rev-vdW-DF2, so their agreement shows little, and RPBE has no dispersion, so it binds large fragments too weakly. A star marks what is adsorbed. Each fragment is alone in its cell on a clean face, where a film that grows is crowded and rough. Energies are electronic, with no zero-point energy unless they say so. The slab is Ta48N48, with its lowest 56 atoms held, in a cell of 1.12 nm² by 27.5 Å, with a dipole correction. Its k-mesh is 2×2 shifted for structures and 3×3 shifted for energies, which are extrapolated from a Gaussian smearing of 0.2 eV. Each energy had a search for lower electronic states. rev-vdW-DF2's also tested for a magnet, and the other methods have spin only where it found one. Wavenumbers are with the slab held still, so by the reduced mass the stretch of a bond to one of its atoms is too low, by up to about half where that atom is much the lighter. Reactants and products are each at their lowest found, and apart, from runs that aren't among those timed here. Atoms count as bonded within 1.22 times the sum of their covalent radii plus 0.1 Å, and hollows of different stacking aren't told apart.", "search": "The learned potential PET-MAD began 18 scans and 40 guesses with the bonds half made, and refined the lowest, which it also tried at 24 other places. Another learned potential climbed from 32 copies of the lowest tops. DFT tried 3 of the lowest paths, and a lower one may exist. Moves between sites and conformers are taken to be faster than the step. One calculator jumped between all these structures, which is the likely cause of any warning on its trajectory's energy.", "known_errors": ["Against 15 barriers of small molecules on Ru, Rh, Ir and NiAl, derived from measurements (three are those of functionals that match molecular beams, one of them RPBE), the mean absolute error was 0.41 eV (46% of the mean size) in rev-vdW-DF2, 0.50 (55%) in r²SCAN+rVV10, 0.35 (39%) in optB88-vdW and 0.16 (18%) in RPBE. On average rev-vdW-DF2 put the 7 from the gas 0.56 eV (77%) too low, the 5 splittings on the surface 0.29 eV (31%) too low and the 3 recombinations 0.28 eV (22%) too high. In rev-vdW-DF2, 29 differences between them of over 0.2 eV (0.87 on average) were 58% off, and 86% had the right sign. So rev-vdW-DF2 missed our pass mark (0.2 eV and 25%, with differences under 50% off and 85% right in sign). RPBE met it. Trends between faces are barely tested. No measured case had a halogen, a precursor or a large ligand, or was on Mo or a silicide.", "In all 26 whole reactions that were checked against tabulated enthalpies (of metal halides, carbonyls and RuO₄), all four methods put the way from the gaseous precursor to the film too far uphill, by a mean 1.6 to 1.9 eV a molecule (47% to 57% of the mean size). Their spread doesn't show this error, and how it's shared among the steps is unknown.", "A random 162 steps were searched again on PET-MAD alone, about three times as hard and from another seed. In rev-vdW-DF2 its top was over 0.1 eV lower (about 14% of a typical barrier) in 24, and that much higher in 11. Only 10 of the lower ones were converged saddles that lead to the products, and those were at most 0.5 eV lower.", "As a test of the program alone, VASP made r²SCAN+rVV10 single points on the same structures for 1099 steps of smaller fragments without spin. Its barriers differed from our DFT code's by a mean 0.004 eV (0.6% of their mean size), and by at most 0.03."], "outcome": "The top is a saddle that was converged on DFT's forces, with a negative curvature along its mode. DFT relaxations from its two sides gave the structures before and after it. Those could stop at 0.05 eV/Å, so either may be a shelf and no true minimum.", "top_above_the_reactants_eV": {"rev-vdW-DF2": 0.25, "r²SCAN+rVV10": 0.2, "optB88-vdW": 0.22, "RPBE": 0.22, "range": "0.05 eV, 22% of their mean size (0.05 eV without RPBE)"}, "reaction_energy_eV": {"rev-vdW-DF2": -0.36, "r²SCAN+rVV10": -0.41, "optB88-vdW": -0.4, "RPBE": -0.45, "range": "0.09 eV, 22% of their mean size (0.05 eV without RPBE)", "signs": "agree"}, "rates": {"about": "By transition-state theory, at kT/h over the highest in free energy of the top and the two sides, with no tunnelling, diffusion or count of equivalent paths. Where two fragments meet, a constant is per site, and is to be multiplied by both coverages. The adsorbate's atoms vibrate harmonically on a rigid slab, with imaginary modes and those under 50 cm⁻¹ raised to that, which understates the entropy of what is loosely bound.", "°C": [200, 300, 400], "forward": {"rev-vdW-DF2_zero_point_change_to_the_top_eV": -0.03, "rev-vdW-DF2_prefactor_over_the_top_at_300_°C_per_s": "7.3e+12", "log10_rate_constant_per_s": {"rev-vdW-DF2": [10.5, 11.0, 11.3], "r²SCAN+rVV10": [11.0, 11.4, 11.7], "optB88-vdW": [10.9, 11.3, 11.5], "RPBE": [10.8, 11.2, 11.5], "range": [0.5, 0.4, 0.4], "range_without_RPBE": [0.5, 0.4, 0.4]}}, "backward": {"rev-vdW-DF2_zero_point_change_to_the_top_eV": 0.0, "rev-vdW-DF2_prefactor_over_the_top_at_300_°C_per_s": "1.0e+12", "log10_rate_constant_per_s": {"rev-vdW-DF2": [5.6, 6.7, 7.5], "r²SCAN+rVV10": [5.5, 6.6, 7.4], "optB88-vdW": [5.5, 6.6, 7.4], "RPBE": [4.9, 6.2, 7.0], "range": [0.7, 0.5, 0.5], "range_without_RPBE": [0.1, 0.1, 0.1]}}}, "in_rev-vdW-DF2": {"apart": {"Ta(CH3)2Cl*": "Ta to 2 N and 4 Ta; C to 1 Ta (×2); H to 1 Ta", "Ta(CH3)2*": "Ta to 2 N and 4 Ta; C to 1 Ta; H to 1 Ta", "Cl*": "Cl to 2 Ta"}, "along_the_path": {"before": {"eV_against_the_top_on_the_structures_mesh": -0.05, "parting_Ta1–Cl10_Å": 2.53, "bonded": "Ta to 2 N and 4 Ta; C to 1 Ta; H to 1 Ta; Cl to 1 Ta"}, "top": {"eV_against_the_top_on_the_structures_mesh": 0.0, "parting_Ta1–Cl10_Å": 2.89, "bonded": "Ta to 2 N and 4 Ta; C to 1 Ta; H to 1 Ta; Cl to 1 Ta"}, "after": {"eV_against_the_top_on_the_structures_mesh": -0.67, "parting_Ta1–Cl10_Å": 4.34, "bonded": "Ta to 2 N and 4 Ta; C to 1 Ta; H to 1 Ta; Cl to 2 Ta"}}, "at_the_top": {"bonds_to_the_slab_Å": {"Ta1–N(s)": [1.99, 2.1], "Ta1–Ta(s)": [2.86, 2.95, 3.1, 3.42], "C2–Ta(s)": [2.4], "H3–Ta(s)": [2.13], "Cl10–Ta(s)": [2.5]}, "own_bonds_Å": {"Ta1–C2": 2.27, "C2–H3": 1.14, "Ta1–C6": 2.19, "Ta1–Cl10": 2.89}, "bader_charge_e": 0.11, "bader_charges_e": {"Ta1": 1.8, "C2": -0.56, "C6": -0.5, "Cl10": -0.65}, "work_function_eV": {"clean": 4.28, "with_it": 4.32}, "d_band_centre_of_the_bonded_atoms_when_clean_eV": 0.95, "largest_move_of_a_slab_atom_Å": 0.2, "wavenumbers_cm-1": "41i 70 95 107 129 149 162 171 195 247 288 406 431 457 471 523 590 709 1137 1244 1309 1359 1379 1388 2516 2882 2903 2950 2981 2999", "structure_Å": "Ta1 0.00 0.00 1.06; C2 2.09 -0.43 1.81; H3 3.02 -0.89 1.33; H4 1.73 -1.33 2.36; H5 2.43 0.33 2.53; C6 -0.82 0.18 3.07; H7 -0.75 -0.81 3.57; H8 -0.33 0.91 3.73; H9 -1.89 0.45 3.03; Cl10 1.10 2.63 1.52; Ta(s) -1.65 0.27 -1.27; Ta(s) 0.22 2.86 -0.82; Ta(s) 0.29 -2.41 -0.87; N(s) 0.45 0.80 -0.84; Ta(s) 2.51 0.10 -0.49; N(s) -1.20 -1.33 0.18"}}, "run_times": ["a search for a fragment's poses with the learned potential PET-MAD (106 atoms): 1,028 s on 16 vCPUs (Intel Xeon).", "a search for a step's saddles with the learned potential PET-MAD (106 atoms): 1,670 s on 16 vCPUs (AMD EPYC).", "rev-vdW-DF2 search for a saddle and its ends in our DFT code, with the learned potential PET-MAD choosing the steps, 2 runs (106 atoms): 934 to 5,212 s each on 16 vCPUs (AMD EPYC, Intel Xeon).", "rev-vdW-DF2 relaxation of a slab in our DFT code (96 atoms): 72 s on 16 vCPUs (AMD EPYC).", "rev-vdW-DF2 single point on a slab in our DFT code, with a search for lower electronic states, 3 runs (96 to 106 atoms): 88 to 674 s each on 16 vCPUs (AMD EPYC, Intel Xeon).", "r²SCAN+rVV10 single point on a slab in our DFT code, with a search for lower electronic states, 2 runs (96 to 106 atoms): 280 to 320 s each on 16 vCPUs (AMD EPYC).", "optB88-vdW single point on a slab in our DFT code, with a search for lower electronic states, 2 runs (96 to 106 atoms): 127 to 158 s each on 16 vCPUs (Intel Xeon).", "RPBE single point on a slab in our DFT code, with a search for lower electronic states, 2 runs (96 to 106 atoms): 103 to 118 s each on 16 vCPUs (Intel Xeon).", "searches for saddles and their ends with a learned potential, and not DFT (106 atoms): 27 s on one shared H100.", "rev-vdW-DF2 force constants of an adsorbate by finite differences in our DFT code, 2 runs (106 atoms): 925 to 2,923 s each on 16 vCPUs (AMD EPYC, Intel Xeon)."]}